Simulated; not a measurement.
{"formula": "HoTaO4", "space_group": "C2/c", "property": "point defect", "of": {"defect": "W on Ta's site"}, "method": {"name": "HSE06 supercell at one k-point, with the atoms held where r²SCAN left them after a search in PBEsol, and corrected for its size", "program": "VASP 6.6.1, with our DFT code for the band gap and the permittivities, and pydefect 0.10.1 for the correction"}, "notes": ["Charges from +1 to −3 were calculated, in a supercell of 60 atoms whose images lie 9.8 Å apart. There, at one mean-value k-point, away from Γ, VASP relaxed 19 defect structures with PBEsol, and then, with r²SCAN, the best at each charge that the defect held. A relaxation stops, often at its first step in the second functional, once it is predicted to gain under 4 meV more in the first or 8 meV in the second, and that gain is counted. One that runs out of steps may have up to 50 meV left. The size correction (after Kumagai and Oba) uses a static permittivity of 13 to 29 by axis.", "Each charge's spin was chosen at a k-point that splits degenerate levels, and in PBEsol unless another came close there, so a higher one may be the true one. Only the nearest neighbours are listed, so longer bonds may be left out.", "The remaining notes are on the crystal's structure and ground state.", "Ho is calculated as trivalent, with its 4f electrons held in the core, so their moment and levels are left out. Its PAW file is pslibrary's, regenerated with an added f projector that was set by agreement with VASP.", "The gap in r²SCAN is usually too narrow, but the 4f levels that are left out, above all Pr's and Tb's, can really lie inside a wide gap, and make the real one narrower still.", "The ground state's values with spin–orbit coupling are our DFT code's without it, plus the changes that VASP finds in r²SCAN, since our DFT code can't add it with our PAW files that hold 4f electrons in the core."], "caution": "Some of these results are doubtful; see the notes after them.", "values": {"host_band_gap_eV": 5.72, "stable_charges": [1, 0, -1, -3], "further_charges_may_be_stable": true, "transition_levels": [{"charges": "+1/0", "above_valence_band_eV": 3.71, "below_conduction_band_eV": 2.0}, {"charges": "0/-1", "above_valence_band_eV": 4.52, "below_conduction_band_eV": 1.2}, {"charges": "-1/-3", "above_valence_band_eV": 5.51, "below_conduction_band_eV": 0.21}]}, "structure": {"cell": {"a": 6.963, "b": 10.901, "c": 5.048, "beta": 130.83}, "sites": [["Ho", "4e", 0, 0.1312, 0.25], ["Ta", "4e", 0, 0.6026, 0.25], ["O", "8f", 0.1587, 0.2894, 0.6604], ["O", "8f", 0.2442, 0.4687, 0.2133]], "relaxed_in": "r²SCAN", "starting_structure": "a calculated one from the Materials Project"}, "ground_state": {"method": "r²SCAN", "program": "our DFT code", "energy_above_hull_meV_per_atom": 0, "magnetic_order_without_4f_moments": "none"}, "notes_on_the_results": {"notes": ["VASP then ran HSE06 on five of the defect's structures and on the perfect cell, with the atoms held. Those are the states that were stable in r²SCAN or might become so, with any other spin that lay lowest in PBEsol but that neither of the two could hold, and the hybrid hasn't tested any other charge. The valence-band top is the perfect cell's highest level, moved by r²SCAN's step from its k-point to the true top, and the gap of 5.7 eV is HSE06's by our DFT code. These values leave out spin–orbit coupling, which narrows the ground state's gap by 0.04 eV. The 4f electrons of Ho are held in the core, so any band edge, level or trapping that they would bring is left out.", "As the Fermi level rises through the gap, the defect's charge goes from +1 to 0, then −1, then −3. (+1/0) lies 3.71 eV above the valence-band top and 2.00 eV below the conduction-band bottom. (0/−1) lies 4.52 eV above the valence-band top and 1.20 eV below the conduction-band bottom. (−1/−3) lies 5.51 eV above the valence-band top and 0.21 eV below the conduction-band bottom. It takes more than one electron at once, but there the charge −2 lies 0.06 eV higher, so near that a negative U isn't shown.", "Counting from the valence-band top, the study from r²SCAN's energies, in the same gap, has (+1/0) at 3.87 eV; (0/−1) at 4.60 eV; (−1/−3) at 5.40 eV.", "At a charge of +1, it has 4 O at 1.79 to 1.87 Å, where Ta had 4 O at 1.86 to 1.94 Å. At a charge of 0, with one unpaired electron and 85% of the atoms' spin on one W, it has 4 O at 1.86 to 1.92 Å, where Ta had 4 O at 1.86 to 1.94 Å. At a charge of −1, with two unpaired electrons and 87% of the atoms' spin on one W, it has 6 O at 1.94 to 2.32 Å, where Ta had 6 O at 1.86 to 2.34 Å. At a charge of −3, it has 5 O at 1.92 to 2.25 Å, where Ta had 5 O at 1.86 to 2.34 Å, and lies 0.4 Å off the site.", "Where W has a partly filled d or f shell, its levels are less sure, since its structures and spins come from semilocal functionals, and a hybrid too can misplace such a shell. That near the conduction-band bottom, and at so high a charge, (−1/−3) may not lie in the gap at all, given the error of the correction for the cell's size.", "In the study in r²SCAN, the last electron at a charge of −3 is bound hardly more deeply, if at all, than one that traps itself in the perfect crystal, which gains 0.63 eV with its self-interaction avoided. So it may belong or pass to the host, and that charge may not be stable. In such a compound of Ta, HSE06's gap may be too wide as well as too narrow, and the levels' depths err with it.", "Another form of this crystal is 3 meV per atom lower, so this one may be unstable to a distortion that this supercell can't hold."], "on_the_method": {"known_error": "Twenty donors' levels were 0.13 eV from measured ones on average, but the eight deeper than 0.1 eV were 0.3 off and the worst 1.2."}}, "run_times": {"this_property": ["Our DFT code, r²SCAN single point (12 atoms, 75 k-points): 6 s on 4 vCPUs (AMD EPYC 9R45).", "Our DFT code, HSE06 single point with band energies (12 atoms, 45 k-points, bands at 4 k-points): 52 s on 16 vCPUs (Intel Xeon).", "Our DFT code, r²SCAN single point with band energies (12 atoms, 147 k-points, bands at 4 k-points): 11 s on 4 vCPUs (Intel Xeon 6975P-C).", "Our DFT code, r²SCAN DFPT Γ-point phonons, permittivity and Born charges with their ground state (12 atoms, 75 k-points, 144-point k-mesh for the field's response in a reduced basis, 672-point k-mesh for the sum of the electric susceptibility): 11 min on 4 vCPUs (Intel Xeon 6975P-C).", "pydefect, finite-size charge corrections, 25 runs: 2 to 3 s each on 4 vCPUs (AMD EPYC), summing to 63 s.", "Its runs, timed or not, include those on the perfect crystal, and the semilocal search for the defect's structures."]}}